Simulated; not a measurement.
{"formula": "ScCoZn11", "space_group": "C2/m", "property": "magnetic ground state among collinear orders", "method": {"name": "r²SCAN", "program": "dft", "known_error": "On metals of V to Ni other than oxides and halides in our tests, it told rightly whether a magnet has a net moment or is an antiferromagnet in 82 of 96, made strong magnets' net moments 14% too large on average, and gave moments to 13 of 22 that have no magnetic order. Its competing phases and elements may have used any of our builds. Put on one zero, their energies agreed within 0.13 meV per atom in nine of ten, but about one magnetic run in fifty ended in another state."}, "notes": ["The moments are spins alone, and a site's is that within a sphere whose radius is about 0.4 of its atom's shortest bond.", "r²SCAN puts the magnetic metals Cr, Fe and Co too low in energy beside many of their compounds, so one that has been made can seem unstable, most of all where that element is among its competing phases.", "Plain r²SCAN's moments in the antiferromagnetic metals that we tested were about right where the measured ones are large, but 1 to 2 μB too high where those are about 2 μB or less. Plain r²SCAN also gives moments, small or large, to many metals that have no magnetic order."], "caution": "Some of these results are doubtful; see the notes after them.", "values": {"magnetic_order": "antiferromagnetic", "kind_of_order_is_decided_in_this_method": true, "net_moment_μB_per_formula_unit": 0.0, "site_moments_μB": {"Co": [1.19, -1.19]}, "list_of_orders": [{"order": "the ground state's order (spins opposed in none of the Co–Co pairs at 4.98 Å, all at 6.55 Å and none at 6.65 Å)", "energy_meV_per_magnetic_atom": -1.3}, {"order": "parallel spins", "energy_meV_per_magnetic_atom": 0}, {"order": "spins opposed in none of the Co–Co pairs at 4.98 Å, none at 6.55 Å and all at 6.65 Å", "energy_meV_per_magnetic_atom": 0.1}, {"order": "spins opposed in none of the Co–Co pairs at 4.98 Å, all at 6.55 Å and all at 6.65 Å", "energy_meV_per_magnetic_atom": 2.1}, {"order": "spins opposed in all of the Co–Co pairs at 4.98 Å, none at 6.55 Å and half at 6.65 Å", "energy_meV_per_magnetic_atom": 31}]}, "structure": {"cell": {"a": 4.999, "b": 12.323, "c": 6.53, "beta": 111.98}, "sites": [["Sc", "2a", 0, 0, 0], ["Co", "2c", 0, 0, 0.5], ["Zn", "2d", 0, 0.5, 0.5], ["Zn", "4e", 0.25, 0.25, 0], ["Zn", "8j", 0.1157, 0.3945, 0.2163], ["Zn", "8j", 0.1605, 0.1706, 0.3557]], "relaxed_in": "r²SCAN", "starting_structure": "a calculated one from the Alexandria database"}, "ground_state": {"method": "r²SCAN", "program": "dft", "energy_above_hull_meV_per_atom": 20}, "notes_on_the_results": {"notes": ["By their coarse meshes of k-points, the list's energies can be several meV off.", "Spins are parallel out to 5.00 Å, and opposed in all of the Co–Co pairs at 6.53 Å and in all at 6.57 Å. The spins form alternating (001) layers, 6.1 Å apart.", "This is the lowest state found from eight collinear starts. The list's distances and energies, per Co, are from rougher runs with fewer k-points, on the structure relaxed from parallel spins. With the two compared states relaxed and with the full k-points, this state lies 12.2 meV per Co below parallel spins. The list leaves out further states, from +18.0 up."]}}